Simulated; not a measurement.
{"formula": "AgTaO(SeO3)2", "space_group": "Cmcm", "property": "orbital make-up of the electronic states", "method": {"name": "r²SCAN+rVV10, with Löwdin's projections of the states", "program": "our DFT code", "known_error": "In our tests on 61 crystals, our DFT code and VASP agreed within 0.05 eV on a centre and 1 point on a share nine times in ten, but another choice of orbitals often changes a share by 10 to 60% of itself, and typically moves a centre by 0.1 eV, or by 0.3 for an early metal's d and 0.7 for a metal's p."}, "notes": ["Our DFT code projects the states on free atoms' orbitals, made orthogonal by Löwdin's method, and our own script averages over energy, so counts and shares are approximate.", "A shell's centre is the mean energy of the middle 80% of its filled states, over all its element's atoms, and its marks are the means around their 10% and 90% points. Its count includes its share of the bonds, so a formally empty shell has one too.", "What a shell has below the lowest energy that is counted, as in the 2s bands of N, O and F, is left out, so its count can be short.", "Energies are from the valence-band top, and states are counted down to −12 eV. A shell may have gaps between its marks, so its centre is a mean and needn't be a level. Weight in a distant band can pull a mark far out, and the centre too.", "The shares of the highest filled and the lowest empty state are means over any states that are degenerate with them. Those within 0.3 eV can differ, since a flatter band nearby can outweigh that state.", "The rest of the states lies in shells that aren't named, such as most elements' outer s, or in no orbital, as between the atoms. Most metals' empty p shells aren't projected on, so their neighbours' counts and shares take in part of that weight.", "These states are calculated without spin–orbit coupling, which would split Se 4p and Ta 5d.", "The remaining notes are on the crystal's structure and ground state.", "r²SCAN+rVV10 puts Cu's and Ag's filled d levels too high, so such a compound's gap is typically 0.8 to 1.5 eV too narrow, and can close.", "With spin–orbit coupling a gap in r²SCAN+rVV10 is usually too narrow, so it needn't be nearer the real one than the gap without."], "structure": {"cell": {"a": 10.675, "b": 7.766, "c": 7.28}, "sites": [["Ag", "4a", 0, 0, 0], ["Ta", "4b", 0, 0.5, 0], ["Se", "8g", 0.2128, 0.2368, 0.25], ["O", "4c", 0, 0.5838, 0.25], ["O", "8g", 0.1469, 0.0425, 0.25], ["O", "16h", 0.1317, 0.3291, 0.0656]], "relaxed_in": "r²SCAN+rVV10", "starting_structure": "a measured one from the Crystallography Open Database"}, "values": {"filled_shells": {"Ag 4d": {"electrons_per_atom": 9.9, "centre_eV": -1.44, "lower_mark_eV": -3.0, "upper_mark_eV": -0.4}, "Ta 5d": {"electrons_per_atom": 2.3, "centre_eV": -5.2, "lower_mark_eV": -7.7, "upper_mark_eV": -3.0}, "Se 4p": {"electrons_per_atom": 2.0, "centre_eV": -5.93, "lower_mark_eV": -7.9, "upper_mark_eV": -2.3}, "O 2p": {"electrons_per_atom": 4.8, "centre_eV": -3.91, "lower_mark_eV": -7.1, "upper_mark_eV": -1.9}}, "shares_within_0.3_eV_of_the_valence_band_top_percent": {"Ag 4d": 60, "O 2p": 31, "Se 4p": 4, "the rest": 4}, "shares_within_0.3_eV_of_the_conduction_band_bottom_percent": {"Ta 5d": 70, "O 2p": 13, "Se 4p": 9, "the rest": 8}, "shares_of_the_highest_filled_state_percent": {"Ag 4d": 62, "O 2p": 34, "Se 4p": 2, "the rest": 1}, "shares_of_the_lowest_empty_state_percent": {"Ta 5d": 74, "Se 4p": 11, "O 2p": 10, "the rest": 6}}, "ground_state": {"method": "r²SCAN+rVV10", "program": "our DFT code", "energy_above_hull_meV_per_atom": 0, "magnetic_order": "none"}, "run_times": {"this_property": ["Our DFT code, r²SCAN+rVV10 single point with density of states (22 atoms, 4×4×4 k-mesh, 648-point k-mesh for the density of states): 22 s on 16 vCPUs (AMD EPYC)."]}}